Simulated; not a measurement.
{"formula": "CaMgSnO4", "space_group": "Imma", "property": "refractive index and optical absorption", "method": {"name": "r²SCAN by independent particles, moved to HSE06's gap, without excitons, local fields, phonons or spin–orbit coupling", "program": "dft", "known_error": "In our tests on 54 crystals with direct gaps over 1.2 eV, it missed the refractive index measured below the gap by 3% on average, while Abbe numbers were about a quarter too high, and absorption near the edge was often only half the measured."}, "notes": ["The remaining notes are on the crystal's structure and ground state.", "The gap in r²SCAN is typically 20 to 30% too narrow, by our tests."], "structure": {"cell": {"a": 6.365, "b": 6.393, "c": 9.001}, "sites": [["Ca", "4e", 0, 0.25, 0.6356], ["Mg", "4c", 0.25, 0.25, 0.25], ["Sn", "4a", 0, 0, 0], ["O", "8h", 0, 0.0309, 0.2253], ["O", "8i", 0.2171, 0.25, 0.0088]], "relaxed_in": "r²SCAN", "starting_structure": "a calculated one from the Alexandria database"}, "values": {"refractive_index_at_long_wavelengths": 1.8, "electronic_permittivity": 3.23, "refractive_index_at_589_nm": 1.83, "refractive_index_at_589_nm_by_polarisation": {"along a": 1.79, "along b": 1.85, "along c": 1.84}, "birefringence_at_long_wavelengths": 0.054, "birefringence_at_589_nm": 0.058, "abbe_number": 39, "onset_of_direct_absorption_at_1_per_μm_eV": 4.5, "onset_above_band_gap_eV": 0.28, "onset_of_direct_absorption_at_10_per_μm_eV": 5.47, "direct_absorption_at_589_nm_per_μm": 0, "efficiency_of_an_ideal_solar_cell_0.5_μm_thick_by_direct_absorption_percent": 0.0}, "ground_state": {"method": "r²SCAN", "program": "dft", "energy_above_hull_meV_per_atom": 68, "magnetic_order": "none"}, "notes_on_the_results": {"notes": ["Every transition is moved up by 0.92 eV, which makes the least direct gap 4.34 eV, as in HSE06. The band gap in HSE06 is 4.22 eV, and without phonons nothing is absorbed between the two.", "The transition across r²SCAN's least direct gap, at Γ, is forbidden or nearly so: its Kane energy 2|p|²/m is under 0.01 eV. The first transition at that point whose mean Kane energy is 1 eV or more lies 0.10 eV higher.", "Some polarisation reaches 1 per μm at 4.44 eV, and at 4.79 eV all of them do, a spread of 0.34 eV. By axis, it is first reached at 4.55 eV along a, 4.44 eV along b and 4.79 eV along c.", "Up to 11 eV, the mean ε₂, smoothed, has a peak of 4.8 at 9.2 eV.", "The onsets share the error of HSE06's gap. In our tests on crystals other than halides to which it gave 4 to 6 eV, HSE06 missed 14 measured band gaps by 0.4 eV on average, nearly always too narrow, and 28 edges of absorption by as much, either way."]}, "run_times": {"this_property": ["HSE06 single point with band energies (14 atoms, 3×3×3 k-mesh, bands at 5 k-points): 28 s on 16 vCPUs (AMD EPYC).", "r²SCAN single point with independent-particle optics, 2 runs (14 atoms, 108 k-points): 15 s (1 k-point for the optics, 32 empty bands) and 5.1 min (51 empty bands) on 4 vCPUs (AMD EPYC).", "Together these used 29 vCPU-minutes."]}}